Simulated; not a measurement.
{"material": "Pm-3m Pd₃Sn(111) on Fm-3m LaS(100)", "family": "joints between two conductors", "design": {"substrate": "LaS", "film": "Pd3Sn", "fit": 1}, "method": "One abrupt interface between two stoichiometric slabs in vacuum, at 0 K, with the film strained to the substrate. Indices are on the axes of each space group's standard setting. Each crystal was relaxed beforehand in r²SCAN+rVV10 in VASP. The learned potential PET-MAD ranked its faces and endings, and with D3 chose the arrangement, and but for magnetic metals and some other magnets set the film's thinning and inner displacements and each slab's far face, which DFT holds as they are. r²SCAN+rVV10 in our DFT code (PAW, 480 eV, dipole correction) relaxed up to 6 Å on each side of the interface, and the same atoms of each slab alone, for up to three pairs of endings. The values are those of the pair with the highest work of separation less the cost of its two cuts, which is the potential's less what the bare slabs gain in DFT.", "check_against_measurements": {"summary": "The works were compared with published values for 30 pairs. The 6 pairs of solid elements, whose values rest on estimated surface energies, were 0.27 J/m² off (root mean square), but the 24 of a metal on a carbide, nitride or boride, mostly measured as liquid drops and then raised by 28% (the median by which the solid metals' calculated surface energies exceed their liquids' measured surface tensions), were 1.3 J/m² too high on average, and their differences hardly beat predicting none (1.15 against 1.26 J/m²). The work functions of 41 faces, nearly all of elements, were 0.31 eV off, and 0.11 eV too low on average. Works between other compounds, and the distance, are unchecked. About a fifth of the library was added after this comparison: most of its magnets, ordered alloys and semimetals, every crystal of over 24 atoms, and those with Pr, Nd or a noble gas.", "properties": {"work of separation": {"bar": "missed, with an error in a change of 1.18 J/m², against a bar of 0.45 and 1.44 for predicting no change", "least_change_taken_as_resolved": "1.45 J/m²"}, "contact potential": {"bar": "missed, with an error in a change of 0.41 eV, against a bar of 0.30 and 0.82 for predicting no change", "least_change_taken_as_resolved": "0.45 eV"}}}, "warnings": ["Nothing tests how far the two crystals would react in time, or whether this interface could be grown. Other faces, endings or oxygen contents can give very different values."], "substrate": {"formula": "LaS", "space_group": "Fm-3m", "lattice_lengths_A": [5.866, 5.866, 5.866], "face": "(100)", "cells_in_the_ending": 1, "outer_planes_before_relaxing": "LaS, LaS at 2.9 Å", "on_the_relaxed_bare_face": "each element's outermost atom lies at a depth of 0.0 Å for S and 0.3 Å for La", "bare_work_function_eV": 1.98}, "film": {"formula": "Pd3Sn", "space_group": "Pm-3m", "lattice_lengths_A": [3.993, 3.993, 3.993], "face": "(111)", "cells_in_the_ending": 1, "outer_planes_before_relaxing": "Pd₃Sn, Pd₃Sn at 2.3 Å", "on_the_relaxed_bare_face": "each element's outermost atom lies at a depth of 0.0 Å for Sn and 0.0 Å for Pd", "note": "The lattice lengths are the unstrained crystal's, and the bare levels the strained film's.", "bare_work_function_eV": 4.68}, "fit": "3 cells of Pd₃Sn(111) on 5 of LaS(100), with [10-1] along [001], in 86.0 Å² and 100 atoms; the film is strained by +3.9% and −0.1% in the plane and −1.5% along its normal", "values": {"work_of_separation_J_per_m2": 1.9, "shortest_distance_across_A": 2.72, "contact_potential_eV": 2.71}, "standard_errors": {}, "definitions": {"work_of_separation_J_per_m2": "The energy to part the interface into two relaxed slabs, with the film still strained.", "shortest_distance_across_A": "The shortest distance between an atom of the substrate and one of the film.", "contact_potential_eV": "The film's work function less the substrate's, on the bare faces that join."}, "search": ["the learned potential PET-MAD, with D3's dispersion, relaxed 32 placings, and has a work of separation of 1.97 J/m² for this one", "LaS ends, before relaxing and in one cell of its face, in LaS, LaS at 2.9 Å", "Pd₃Sn ends, before relaxing and in one cell of its face, in Pd₃Sn, Pd₃Sn at 2.3 Å"], "other_endings": [], "bonding": "shortest distance across 2.72 Å (Pd–La, the film's atom first); contacts within 1.17 times their covalent radii and 0.7 Å of both atoms' shortest: Pd–La 10.5 per nm² at 2.72–3.50 Å, Pd–S 1.2 per nm² at 2.81 Å, Sn–La 3.5 per nm² at 3.24–3.47 Å", "structure": {"cell_A": [[4.148, 4.148, 0.0], [-12.443, 8.295, 0.0], [0.0, 0.0, 34.56]], "symbols": "La S La S La S La S La S La S La S La S La S La S La S La S La S La S La S La S La S La S La S La S Pd Pd Pd Sn Pd Pd Pd Sn Pd Pd Pd Sn Pd Pd Pd Sn Pd Pd Pd Sn Pd Pd Pd Sn Pd Pd Pd Sn Pd Pd Pd Sn Pd Pd Pd Sn Pd Pd Pd Sn Pd Pd Pd Sn Pd Pd Pd Sn Pd Pd Pd Sn Pd Pd Pd Sn Pd Pd Pd Sn", "substrate_atoms": 40, "positions_from_the_learned_potential_A": [[-6.22, 10.38, 7.07], [-8.3, 8.3, 6.82], [-8.3, 8.3, 9.87], [-6.22, 10.37, 9.88], [-6.2, 10.38, 12.79], [-8.28, 8.32, 12.92], [-8.25, 8.35, 16.15], [-6.17, 10.43, 15.71], [-2.08, 6.23, 7.07], [-4.15, 4.15, 6.82], [-4.15, 4.15, 9.87], [-2.08, 6.23, 9.88], [-2.09, 6.2, 12.75], [-4.17, 4.12, 12.9], [-4.28, 4.05, 16.13], [-2.14, 6.11, 15.56], [-6.22, 6.23, 7.07], [-4.15, 8.3, 6.82], [-4.15, 8.3, 9.87], [-6.22, 6.23, 9.88], [-6.24, 6.2, 12.76], [-4.17, 8.27, 12.91], [-4.23, 8.17, 16.13], [-6.31, 6.16, 15.58], [2.07, 2.08, 7.07], [-0.0, 0.01, 6.82], [-0.0, 0.0, 9.87], [2.07, 2.08, 9.88], [-10.33, 10.4, 12.74], [0.04, 0.04, 12.88], [0.13, 0.13, 15.93], [-10.26, 10.46, 15.59], [-2.08, 2.08, 7.07], [-0.0, 4.15, 6.82], [-0.0, 4.15, 9.87], [-2.08, 2.08, 9.88], [-2.06, 2.09, 12.79], [0.02, 4.16, 12.92], [0.06, 4.17, 16.13], [-2.03, 2.11, 15.7], [-9.64, 10.11, 27.67], [-8.95, 7.34, 27.66], [-11.73, 8.03, 27.67], [-6.88, 9.41, 27.74], [-6.41, 11.0, 25.45], [1.2, 1.33, 25.45], [-8.47, 8.94, 25.45], [3.28, 3.4, 25.47], [-7.3, 7.76, 23.2], [-7.99, 10.52, 23.2], [-5.23, 9.83, 23.2], [-10.07, 8.45, 23.2], [-9.68, 10.04, 20.98], [-8.93, 7.25, 20.94], [-11.63, 7.91, 20.88], [-6.78, 9.39, 20.94], [-6.33, 10.94, 18.34], [1.23, 1.23, 18.55], [-8.44, 8.89, 18.8], [3.29, 3.3, 18.81], [-4.11, 8.73, 27.67], [-3.42, 5.95, 27.66], [-6.2, 6.65, 27.67], [-5.5, 3.88, 27.74], [-5.03, 5.47, 25.45], [-5.72, 8.25, 25.45], [-2.94, 7.55, 25.45], [-7.78, 6.17, 25.47], [-1.77, 6.38, 23.2], [-6.61, 4.99, 23.2], [-3.85, 4.3, 23.2], [-4.54, 7.07, 23.2], [-4.06, 8.65, 20.95], [-3.34, 5.93, 20.94], [-6.12, 6.59, 20.96], [-5.42, 3.84, 20.93], [-4.87, 5.44, 18.62], [-5.68, 8.15, 18.64], [-2.87, 7.57, 18.61], [-7.71, 6.13, 18.79], [-2.73, 3.2, 27.67], [2.11, 4.57, 27.66], [-0.67, 5.27, 27.67], [0.03, 2.5, 27.74], [0.5, 4.08, 25.45], [-0.19, 6.86, 25.45], [-1.56, 2.02, 25.45], [-2.25, 4.78, 25.47], [-0.39, 0.85, 23.2], [-1.08, 3.61, 23.2], [1.68, 2.92, 23.2], [0.99, 5.68, 23.2], [-2.66, 3.14, 20.91], [2.2, 4.57, 20.94], [-0.58, 5.2, 20.99], [0.01, 2.35, 20.88], [0.58, 4.0, 18.78], [-0.14, 6.75, 18.65], [-1.54, 1.96, 18.35], [-2.16, 4.76, 18.78]], "relaxed_positions_A": [[-6.22, 10.38, 7.07], [-8.3, 8.3, 6.82], [-8.3, 8.3, 9.87], [-6.22, 10.37, 9.88], [-6.2, 10.39, 12.75], [-8.27, 8.32, 12.91], [-8.24, 8.38, 16.11], [-6.17, 10.45, 15.63], [-2.08, 6.23, 7.07], [-4.15, 4.15, 6.82], [-4.15, 4.15, 9.87], [-2.08, 6.23, 9.88], [-2.09, 6.21, 12.73], [-4.17, 4.13, 12.92], [-4.25, 4.08, 16.12], [-2.13, 6.15, 15.54], [-6.22, 6.23, 7.07], [-4.15, 8.3, 6.82], [-4.15, 8.3, 9.87], [-6.22, 6.23, 9.88], [-6.23, 6.21, 12.74], [-4.17, 8.29, 12.91], [-4.21, 8.21, 16.17], [-6.29, 6.19, 15.57], [2.07, 2.08, 7.07], [-0.0, 0.01, 6.82], [0.0, 0.0, 9.87], [2.07, 2.08, 9.88], [-10.33, 10.42, 12.72], [0.05, 0.06, 12.91], [0.16, 0.16, 16.0], [-10.24, 10.5, 15.54], [-2.08, 2.08, 7.07], [-0.0, 4.15, 6.82], [0.0, 4.15, 9.87], [-2.08, 2.08, 9.88], [-2.05, 2.1, 12.77], [0.02, 4.17, 12.92], [0.06, 4.19, 16.12], [-2.02, 2.12, 15.68], [-9.66, 10.08, 27.72], [-8.96, 7.3, 27.71], [-11.74, 7.99, 27.72], [-6.9, 9.37, 27.79], [-6.42, 10.96, 25.5], [1.19, 1.3, 25.5], [-8.48, 8.9, 25.5], [3.27, 3.36, 25.52], [-7.32, 7.72, 23.26], [-8.01, 10.49, 23.26], [-5.24, 9.79, 23.26], [-10.08, 8.41, 23.26], [-9.67, 9.99, 21.03], [-8.94, 7.23, 20.98], [-11.65, 7.9, 20.95], [-6.81, 9.37, 21.0], [-6.36, 10.91, 18.5], [1.18, 1.21, 18.65], [-8.45, 8.86, 18.78], [3.25, 3.25, 18.87], [-4.13, 8.69, 27.72], [-3.43, 5.91, 27.71], [-6.21, 6.61, 27.72], [-5.51, 3.84, 27.79], [-5.04, 5.43, 25.5], [-5.73, 8.21, 25.5], [-2.95, 7.52, 25.5], [-7.79, 6.13, 25.52], [-1.78, 6.34, 23.26], [-6.62, 4.96, 23.26], [-3.86, 4.26, 23.26], [-4.55, 7.03, 23.26], [-4.08, 8.61, 21.01], [-3.36, 5.9, 21.0], [-6.12, 6.56, 21.02], [-5.44, 3.81, 21.01], [-4.92, 5.38, 18.7], [-5.7, 8.13, 18.71], [-2.92, 7.54, 18.68], [-7.71, 6.11, 18.84], [-2.74, 3.16, 27.72], [2.1, 4.53, 27.71], [-0.68, 5.23, 27.72], [0.02, 2.46, 27.79], [0.49, 4.05, 25.5], [-0.2, 6.83, 25.5], [-1.57, 1.99, 25.5], [-2.26, 4.75, 25.52], [-0.4, 0.81, 23.26], [-1.09, 3.57, 23.26], [1.67, 2.88, 23.26], [0.98, 5.65, 23.26], [-2.69, 3.09, 20.94], [2.17, 4.52, 20.99], [-0.58, 5.17, 21.04], [-0.01, 2.33, 20.95], [0.55, 3.96, 18.78], [-0.19, 6.73, 18.7], [-1.59, 1.92, 18.45], [-2.19, 4.74, 18.84]], "largest_force_eV_per_A": 0.028}, "run_times": ["structure search with the learned potential PET-MAD and D3 (100 atoms): 105 s on 16 vCPUs (AMD EPYC).", "r²SCAN+rVV10 relaxation of a slab in our DFT code, 3 runs (40 to 100 atoms): 60 to 414 s each on 16 vCPUs (AMD EPYC).", "r²SCAN+rVV10 single point of a slab in our DFT code, 3 runs (40 to 100 atoms): 40 to 131 s each on 16 vCPUs (AMD EPYC)."]}